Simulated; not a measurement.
{"formula": "In2O3", "crystal": "In2O3", "space_group": "Ia-3", "property": "how much a point defect lowers the lattice thermal conductivity", "of": {"defect": "Fe on In's site", "site": "8a (0, 0, 0)", "charge": 2, "unpaired_electrons": 3, "guest's_distance_from_that_site_in_r²SCAN_Å": 0.0, "masses_amu": {"Fe": 55.8, "In": 114.8}, "1e20_per_cm3_as_percent_of_the_atoms": 0.13}, "series": ["Defects on In's site in In2O3, at a charge of +2, as scatterers of heat", "Fe on In's site in In2O3, at each charge, as a scatterer of heat", "Fe on In's site in different crystals, at a charge of +2, as a scatterer of heat"], "method": {"programs": "VASP 6.6.1 for the forces, phono3py 4.13 for three-phonon scattering and the Boltzmann equation, FourPhonon 1.3 for four-phonon scattering, and our own scripts for the sum over the three lowest branches, isotope scattering (by Tamura's formula), relaxations, force constants and T-matrix", "steps": ["The defect's spin and starting structure were taken from a separate search of ours in VASP, among several structures.", "It was relaxed in r²SCAN in supercells of 80 and 160 sites, and from r²SCAN's structure in HSE06 and in PBEsol in 80, each at that method's own lattice constants, in a uniform background charge, with its spin held. Its distances and stretching constants are given for the large supercell in r²SCAN, and for the small one in the other two. ", "In each of those, force constants were calculated for the guest and its first neighbours, and for any far-moved or spin-bearing atoms and their neighbours, by moves of ±0.02 Å, with symmetry used for equivalent atoms. In r²SCAN's small supercell that was done for the nearest 13 atoms, out to about the second neighbours, and every method takes the outer ones' part from there. HSE06 and PBEsol take the change from the small supercell to the large one from r²SCAN. Further out, to about 9 Å, the change in the force constants comes from the defect's strain and the pure crystal's third-order constants.", "Each phonon's rate of scattering is the T-matrix's, which holds to all orders for one defect in an endless crystal (after Mingo and others, 2010). It's averaged over the defect's orientations, multiplied by the concentration, and added to the phonon's other rates. A rate that is given for a frequency is a weighted mean over the phonons within about 12% of it, each scaled to it as the fourth power (or within about 20% and as the square, for the pure crystal's). So near a sharp resonance it can be far from the rate at that very frequency. Mass and bonds interfere, so their separate parts don't add up to the whole. A resonance here is a frequency at which one scattering channel's phase shift rises through an odd multiple of π/2, where that channel scatters as strongly as it can. It may be sharp or very broad, and is counted only if the shift goes on by at least 0.1π before it falls back. The shifts are found with the crystal's spectrum smoothed over about 0.2% of its highest frequency, so a resonance that needs a sharper feature of that spectrum, such as a flat band's edge, isn't counted. In 200 tests on coarser grids of frequencies and wavevectors, 96% gave the same result within 3%. In the others the lowest resonance moved by up to 60%, or was found on only one grid.", "The pure crystal was relaxed in each method, at 0 K and with no thermal expansion. HSE06's was relaxed in r²SCAN with the hybrid's change in the forces and stress added, as found in a supercell of 80 atoms.", "Its harmonic force constants come from moving each atom by ±0.02 Å, in r²SCAN in a supercell of 160 atoms. HSE06's and PBEsol's are those, plus the method's own difference from r²SCAN in 80 atoms. Each supercell has one k-point, away from Γ, and a cutoff of 420 eV. The dipoles' long-range part has VASP's Born charges in PBEsol, and the electronic permittivity in r²SCAN from our DFT code. It's multiplied by 1.06 in HSE06 and 0.88 in PBEsol, as fitted to their distant force constants.", "Its third- and fourth-order constants were fitted to the forces in small, randomly shaken supercells, in r²SCAN and in PBEsol. HSE06 has no fit of its own. It takes r²SCAN's, with the third order multiplied by 1.03, the ratio of the two methods' cubic forces in one shaken supercell.", "The conductivity is the lattice's alone, with three-phonon, four-phonon and natural isotope scattering, and is a mean over directions unless one is named. Relaxation times were summed over a mesh of 343 wavevectors, except in the three lowest branches, which our own script summed over 6,000 distinct ones that crowd towards Γ. There the three- and four-phonon rates are interpolated, with the three-phonon ones near Γ calculated on meshes two and four times as fine. For longer waves than were calculated, both are taken to fall as the square of the frequency. What the full solution of the Boltzmann equation adds to the relaxation times' result was taken from a mesh of 125 wavevectors, and the tunnelling between branches was added."], "known_error": "This method missed our pass mark against measurements at 300 K. For 11 impurities that give few free carriers, r²SCAN's added thermal resistivity is typically off by a factor of 1.6, either way, where the mark was 1.5. The worst three are off by 2.5 to 3, and the conductivity itself typically by 22%. Of 21 pairs of their samples that differ clearly, 15 are in the right order. A twelfth impurity gave no result. No oxide is in that check. It's much worse for dopants that give free carriers. For five in Si, 3C-SiC and GaN, the measured added resistivity is typically four times r²SCAN's, and can be far more, probably because the carriers' own scattering is left out. So these values aren't those of a crystal with that many free carriers. The change in the force constants is cut off beyond the nearest atoms, in every method alike. Against r²SCAN's own forces for a frozen sound wave, on ten dopants, that put the bonds' part of the scattering off by about 10% in the middle of the acoustic band, and by a typical factor of 1.5 (2.7 at worst) at the lowest frequencies tested, either way. Against published calculations of 12 defects, r²SCAN's added resistivity is within 40% for nine. For three shallow dopants it's about two to four times smaller than theirs, which we haven't explained."}, "results": {"r²SCAN": {"mean_conductivity_at_300_K_without_free_carriers_W_per_m_K": {"pure": 12.9, "1e17 per cm³": 12.9, "1e18 per cm³": 12.9, "1e19 per cm³": 12.7, "1e20 per cm³": 11.5, "1e21 per cm³": 7.5}, "defects_per_cm3_that_lower_it_by": {"a tenth": 9.2e+19, "half": "over 1e21"}, "with_1e20_defects_per_cm3": {"fall_at_300_K_percent": 11, "added_thermal_resistivity_at_300_K_m_K_per_kW": 9.3, "conductivity_at_300_K_with_part_of_the_scattering_W_per_m_K": {"the change of mass alone": 12.6, "the change of the bonds alone": 11.6}, "other_conductivities_W_per_m_K": {"at 200 K": {"pure": 22.4, "with_defects": 18.5}, "at 400 K": {"pure": 9.29, "with_defects": 8.58}, "at 600 K": {"pure": 6.12, "with_defects": 5.83}, "with boundaries that limit free paths to 20 nm, at 300 K": {"pure": 3.85, "with_defects": 3.46}, "with boundaries that limit free paths to 100 nm, at 300 K": {"pure": 6.41, "with_defects": 5.64}, "with boundaries that limit free paths to 1000 nm, at 300 K": {"pure": 10.1, "with_defects": 8.93}}, "below_which_half_of_the_heat_is_carried_by_relaxation_times_at_300_K": {"frequency_THz": {"pure": 1.6}, "free_path_nm": {"pure": 140}}, "mean_scattering_rates_of_phonons_at_300_K_per_ns": {"0.5 THz": {"by_the_defects": 0.035, "by_their_mass_alone": 0.0041, "by_their_bonds_alone": 0.031, "in_the_pure_crystal": 4.0}, "1 THz": {"by_the_defects": 0.5, "by_their_mass_alone": 0.062, "by_their_bonds_alone": 0.43, "in_the_pure_crystal": 14}, "1.5 THz": {"by_the_defects": 2.3, "by_their_mass_alone": 0.32, "by_their_bonds_alone": 2.0, "in_the_pure_crystal": 30}, "2 THz": {"by_the_defects": 6.8, "by_their_mass_alone": 1.1, "by_their_bonds_alone": 6.7, "in_the_pure_crystal": 52}, "3 THz": {"by_the_defects": 51, "by_their_mass_alone": 10, "by_their_bonds_alone": 53, "in_the_pure_crystal": 110}, "4 THz": {"by_the_defects": 84, "by_their_mass_alone": 23, "by_their_bonds_alone": 82, "in_the_pure_crystal": 190}}}, "lowest_resonance": {"frequency_THz": 3.2}, "the_guest's_neighbours": [{"to": "6 O", "distance_Å": 1.91, "stretching_constant_eV_per_Å2": 3.2}], "In's_neighbours_in_the_pure_crystal": [{"to": "6 O", "distance_Å": 2.19, "stretching_constant_eV_per_Å2": 4.3}], "principal_stiffnesses_against_moving_that_atom_alone_eV_per_Å2": {"Fe": [17.4, 22.4, 22.4], "In in the pure crystal": [10.5, 19.1, 19.1]}}, "HSE06": {"mean_conductivity_at_300_K_without_free_carriers_W_per_m_K": {"pure": 12.3, "1e17 per cm³": 12.3, "1e18 per cm³": 12.3, "1e19 per cm³": 12.1, "1e20 per cm³": 11.0, "1e21 per cm³": 7.16}, "defects_per_cm3_that_lower_it_by": {"a tenth": 9.6e+19, "half": "over 1e21"}, "with_1e20_defects_per_cm3": {"fall_at_300_K_percent": 10, "added_thermal_resistivity_at_300_K_m_K_per_kW": 9.4, "conductivity_at_300_K_with_part_of_the_scattering_W_per_m_K": {"the change of mass alone": 12.0, "the change of the bonds alone": 11.1}, "other_conductivities_W_per_m_K": {"at 200 K": {"pure": 21.1, "with_defects": 17.6}, "at 400 K": {"pure": 8.93, "with_defects": 8.27}, "at 600 K": {"pure": 5.99, "with_defects": 5.71}, "with boundaries that limit free paths to 20 nm, at 300 K": {"pure": 3.85, "with_defects": 3.48}, "with boundaries that limit free paths to 100 nm, at 300 K": {"pure": 6.29, "with_defects": 5.56}, "with boundaries that limit free paths to 1000 nm, at 300 K": {"pure": 9.77, "with_defects": 8.65}}, "below_which_half_of_the_heat_is_carried_by_relaxation_times_at_300_K": {"frequency_THz": {"pure": 1.6}, "free_path_nm": {"pure": 130}}, "mean_scattering_rates_of_phonons_at_300_K_per_ns": {"0.5 THz": {"by_the_defects": 0.041, "by_their_mass_alone": 0.0038, "by_their_bonds_alone": 0.037, "in_the_pure_crystal": 4.2}, "1 THz": {"by_the_defects": 0.57, "by_their_mass_alone": 0.059, "by_their_bonds_alone": 0.51, "in_the_pure_crystal": 14}, "1.5 THz": {"by_the_defects": 2.5, "by_their_mass_alone": 0.29, "by_their_bonds_alone": 2.3, "in_the_pure_crystal": 32}, "2 THz": {"by_the_defects": 7.1, "by_their_mass_alone": 0.98, "by_their_bonds_alone": 6.7, "in_the_pure_crystal": 55}, "3 THz": {"by_the_defects": 49, "by_their_mass_alone": 9.6, "by_their_bonds_alone": 49, "in_the_pure_crystal": 120}, "4 THz": {"by_the_defects": 91, "by_their_mass_alone": 23, "by_their_bonds_alone": 89, "in_the_pure_crystal": 210}}}, "lowest_resonance": {"frequency_THz": 4.0}, "the_guest's_neighbours": [{"to": "6 O", "distance_Å": 1.92, "stretching_constant_eV_per_Å2": 3.2}], "In's_neighbours_in_the_pure_crystal": [{"to": "6 O", "distance_Å": 2.18, "stretching_constant_eV_per_Å2": 4.2}], "principal_stiffnesses_against_moving_that_atom_alone_eV_per_Å2": {"Fe": [16.9, 21.2, 21.2], "In in the pure crystal": [10.6, 19.2, 19.2]}}, "PBEsol": {"mean_conductivity_at_300_K_without_free_carriers_W_per_m_K": {"pure": 12.2, "1e17 per cm³": 12.2, "1e18 per cm³": 12.2, "1e19 per cm³": 12.0, "1e20 per cm³": 10.7, "1e21 per cm³": 6.87}, "defects_per_cm3_that_lower_it_by": {"a tenth": 7.9e+19, "half": "over 1e21"}, "with_1e20_defects_per_cm3": {"fall_at_300_K_percent": 12, "added_thermal_resistivity_at_300_K_m_K_per_kW": 11, "conductivity_at_300_K_with_part_of_the_scattering_W_per_m_K": {"the change of mass alone": 11.9, "the change of the bonds alone": 10.8}, "other_conductivities_W_per_m_K": {"at 200 K": {"pure": 21.1, "with_defects": 17.1}, "at 400 K": {"pure": 8.81, "with_defects": 8.04}, "at 600 K": {"pure": 5.85, "with_defects": 5.53}, "with boundaries that limit free paths to 20 nm, at 300 K": {"pure": 3.67, "with_defects": 3.26}, "with boundaries that limit free paths to 100 nm, at 300 K": {"pure": 6.1, "with_defects": 5.27}, "with boundaries that limit free paths to 1000 nm, at 300 K": {"pure": 9.62, "with_defects": 8.33}}, "below_which_half_of_the_heat_is_carried_by_relaxation_times_at_300_K": {"frequency_THz": {"pure": 1.5}, "free_path_nm": {"pure": 130}}, "mean_scattering_rates_of_phonons_at_300_K_per_ns": {"0.5 THz": {"by_the_defects": 0.044, "by_their_mass_alone": 0.0044, "by_their_bonds_alone": 0.039, "in_the_pure_crystal": 4.2}, "1 THz": {"by_the_defects": 0.63, "by_their_mass_alone": 0.068, "by_their_bonds_alone": 0.56, "in_the_pure_crystal": 14}, "1.5 THz": {"by_the_defects": 2.9, "by_their_mass_alone": 0.35, "by_their_bonds_alone": 2.6, "in_the_pure_crystal": 31}, "2 THz": {"by_the_defects": 9.4, "by_their_mass_alone": 1.2, "by_their_bonds_alone": 9.8, "in_the_pure_crystal": 56}, "3 THz": {"by_the_defects": 71, "by_their_mass_alone": 11, "by_their_bonds_alone": 65, "in_the_pure_crystal": 120}, "4 THz": {"by_the_defects": 84, "by_their_mass_alone": 24, "by_their_bonds_alone": 83, "in_the_pure_crystal": 190}}}, "lowest_resonance": {"frequency_THz": 2.9}, "the_guest's_neighbours": [{"to": "6 O", "distance_Å": 1.91, "stretching_constant_eV_per_Å2": 2.9}], "In's_neighbours_in_the_pure_crystal": [{"to": "6 O", "distance_Å": 2.19, "stretching_constant_eV_per_Å2": 4.2}], "principal_stiffnesses_against_moving_that_atom_alone_eV_per_Å2": {"Fe": [16.5, 21.7, 21.7], "In in the pure crystal": [9.8, 18.2, 18.2]}}}, "agreement": "At 300 K, 1e20 of these defects per cm³ lower the mean conductivity by 11% in r²SCAN, 10% in HSE06 and 12% in PBEsol. So the methods roughly agree on the added resistivity, whose largest value is 1.20 times the smallest. Beside that of the In that it replaces, the guest's mean stiffness is 27% higher in r²SCAN, 21% higher in HSE06 and 30% higher in PBEsol. In every method the change of the bonds alone scatters more than that of mass. The lowest resonance is at 3.2 THz in r²SCAN, 4.0 THz in HSE06 and 2.9 THz in PBEsol.", "structure": {"host": {"cell_in_Å": {"r²SCAN": {"a": 10.176}, "HSE06": {"a": 10.151}, "PBEsol": {"a": 10.17}}, "sites_in_r²SCAN": [["In", "8a", 0.0, 0.0, 0.0], ["In", "24d", 0.2838, 0.0, 0.25], ["O", "48e", 0.0954, 0.1402, 0.6321]], "starting_structure": "a measured one from the Crystallography Open Database"}, "the_guest's_place_in_r²SCAN_as_fractions_of_the_cell": [0.0, 0.0, 0.0], "nearby_atoms_in_r²SCAN_in_Å_from_the_guest_with_x_along_a_and_y_in_the_plane_of_a_and_b": [["Fe", 0.0, 0.0, 0.0], ["O", 0.76, -1.25, -1.24], ["O", -1.24, 0.76, -1.25], ["O", -1.25, -1.24, 0.76], ["O", -0.76, 1.25, 1.24], ["O", 1.24, -0.76, 1.25], ["O", 1.25, 1.24, -0.76], ["In", 2.17, 0.03, -2.52], ["In", -2.17, -0.03, 2.53], ["In", -2.52, 2.17, 0.03], ["In", 2.53, -2.17, -0.03], ["In", 0.03, -2.53, 2.17], ["In", -0.03, 2.53, -2.17]]}, "notes": {"on all the methods": ["These values are for this defect alone, spread at random, with no clusters or precipitates. The higher concentrations may be far more than the crystal can dissolve.", "A charged defect comes with free carriers or with other defects that balance its charge, and their own scattering is left out, as is any heat that carriers conduct. For a shallow dopant, the free carriers can scatter more than the dopant does.", "The charge's pull on the ions is included only within the supercell. In 16 tests in r²SCAN, carrying it on to 11 Å by Coulomb's law typically raised the added resistivity by about 10% (from −4 to +21%), so it's probably a little low here, unless other charges screen that pull. The rates at the lowest frequencies typically rose by half, and at most nearly threefold, while some others fell. In 56 more tests it moved the lowest resonance by over 10% in about a tenth, and at most by a factor of two.", "Scattering by the defect's spin, or by its hopping between equivalent distortions, is left out.", "Spin–orbit coupling is left out.", "In r²SCAN, the added resistivity at 1e20 per cm³ changes by 3% without the finest mesh of wavevectors, by relaxation times, and by 24% if the second neighbours' own force constants come from the strain alone. So the change in the bonds reaches far, and some of it probably lies beyond the atoms that were moved.", "The pure crystal's own force constants and scattering rates were calculated once beforehand, in 3,267 core-hours, which the runs below leave out.", "VASP prints its BRMIX warning once in a charged cell's first, rough run, since that starts from neutral atoms' density. That one is harmless."]}, "run_times": ["r²SCAN relaxation in VASP, 3 runs (80 to 160 atoms): 316 to 9,601 s each on 32 vCPUs (AMD EPYC).", "r²SCAN force constants in VASP, 4 runs (80 to 160 atoms): 1,210 to 13,583 s each on 32 vCPUs (AMD EPYC, Intel Xeon).", "the change in the force constants, and the supercell's stability, 4 runs: 2 to 4 s each on 4 vCPUs (AMD EPYC, Intel Xeon).", "the T-matrix, and the Boltzmann equation in phono3py, 3 runs: 276 to 352 s each on 16 vCPUs (AMD EPYC, Intel Xeon).", "the scattering's phase shifts, for any resonances, 3 runs: 69 to 92 s each on 16 vCPUs (AMD EPYC, Intel Xeon).", "HSE06 relaxation in VASP (80 atoms): 2,927 s on 32 vCPUs (AMD EPYC).", "HSE06 single point, with the orbitals' phases, in VASP (80 atoms): 972 s on 32 vCPUs (Intel Xeon).", "HSE06 force constants in VASP, 2 runs (80 atoms): 3,759 to 4,220 s each on 32 vCPUs (AMD EPYC, Intel Xeon).", "PBEsol relaxation in VASP (80 atoms): 589 s on 16 vCPUs (AMD EPYC).", "PBEsol force constants in VASP (80 atoms): 2,139 s on 16 vCPUs (AMD EPYC)."]}